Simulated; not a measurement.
{"material": "NiAl(110) on WB(112) (α-MoB structure)", "family": "metal films on borides", "design": {"metal": "NiAl(110)", "substrate": "WB(112)"}, "interface": "NiAl(110) on WB(112) (α-MoB structure)", "metal_structure": "caesium chloride", "model": "A clean film on a clean face, at 0 K. It is strained to a common cell with at least six of its atoms to a layer, and never to a smaller one or a multiple of that, even where the two lattices match, so it usually meets the face at many different sites. The work of adhesion is the work to part them, or twice the metal's surface energy if that is less. The contact angle follows from it by the Young–Dupré equation.", "method": "r²SCAN+rVV10 with PAW at 450 eV, in the DFT code. The learned potential PET-MAD searched for the face's reconstruction and the film's placing, and DFT relaxed the lowest that it found, with the ceramic's lower half held and the film's outer layers rigid. There is no dipole correction. Each material's crystal and surface energy, and an insulator's band edges, were calculated once beforehand, and aren't among this design's timed runs.", "check_against_measurements": {"summary": "The work of adhesion was compared with published wetting, mostly read at second hand (Samsonov 1973, Passerone 2006 and 2007, and others). Nearly all is of liquid drops, whose works were divided by 0.78, the median ratio of the liquids' measured tensions to the calculated surface energies. On 18 pairs, changes were 1.21 J/m² off, against 1.36 for predicting none. All 18 were calculated to wet fully, though 13 were measured at over 90°, perhaps on oxidised faces. Each value is then twice the metal's surface energy, whatever the substrate. With one disputed pair, Cu on TiB₂, the method is no better than predicting no change. The height is unchecked. Those pairs are all on TiB₂, ZrB₂ and HfB₂, so the other borides are unchecked, as are films of Sb, Bi and compounds.", "properties": {"work of adhesion": {"bar": "missed, with an error in a change of 1.21 J/m² where at most 0.45 was allowed, and 55% of signs right where 80% were needed", "least_change_taken_as_resolved": "1.3 J/m²"}}}, "warnings": ["The film is perfectly ordered, and none of its elements is let gather at a face. Its contact angle is only formal."], "work_of_adhesion_J_per_m2": 3.38, "work_to_part_J_per_m2": 3.38, "work_to_part_before_sides_relax_J_per_m2": 4.68, "work_to_part_by_PET_MAD_J_per_m2": 2.86, "given_back_as_sides_relax_J_per_m2": {"film": 0.81, "ceramic": 0.49}, "contact_angle_degrees": 46, "metal_surface_energy_J_per_m2": 2.0, "ceramic_surface_energy_mean_of_both_faces_J_per_m2": 2.81, "first_layer_above_highest_ceramic_atom_angstrom": 1.68, "first_layer_to_nearest_ceramic_atom": {"Al–B": {"least_angstrom": 2.12, "mean_angstrom": 2.4, "film_atoms": 10, "film_atoms_near_the_least": 8, "near_means_within_angstrom": 0.35}, "Al–W": {"least_angstrom": 2.55, "mean_angstrom": 2.72, "film_atoms": 10, "film_atoms_near_the_least": 10, "near_means_within_angstrom": 0.35}, "Ni–B": {"least_angstrom": 1.99, "mean_angstrom": 2.38, "film_atoms": 10, "film_atoms_near_the_least": 7, "near_means_within_angstrom": 0.35}, "Ni–W": {"least_angstrom": 2.43, "mean_angstrom": 2.64, "film_atoms": 10, "film_atoms_near_the_least": 9, "near_means_within_angstrom": 0.35}}, "in_the_top_angstrom_of_a_cell_of_the_bare_face": "4 B and 4 W", "area_angstrom2": 115.5, "film_principal_strains": [0.0268, -0.0253], "angle_as_laid_between_film_shortest_in_plane_bond_and_face_shortest_repeat_degrees": 10.2, "k_mesh": [3, 2, 1], "crystals": ["WB is indexed in I41/amd, with a = 3.124 Å, c = 16.869 Å, as DFT relaxed it. It started from the Crystallography Open Database's entry 9008954, which PET-MAD relaxed first.", "NiAl is indexed in Pm-3m, with a = 2.857 Å, as DFT relaxed it. It started from the Crystallography Open Database's entry 9008802, which PET-MAD relaxed first."], "structure_relaxed_by_PET_MAD": {"cell_angstrom": [[4.417, 8.719, 0.0], [-8.835, 8.719, 0.0], [0.0, 0.0, 26.218]], "elements": ["B", "B", "B", "B", "B", "B", "W", "W", "W", "W", "W", "W", "W", "W", "W", "W", "W", "W", "B", "B", "B", "B", "B", "B", "B", "B", "B", "B", "B", "B", "W", "W", "W", "W", "W", "W", "W", "W", "W", "W", "W", "W", "B", "B", "B", "B", "B", "B", "B", "B", "B", "B", "B", "B", "W", "W", "W", "W", "W", "W", "W", "W", "W", "W", "W", "W", "B", "B", "B", "B", "B", "B", "B", "B", "B", "B", "B", "B", "W", "W", "W", "W", "W", "W", "W", "W", "W", "W", "W", "W", "B", "B", "B", "B", "B", "B", "Al", "Al", "Al", "Al", "Al", "Al", "Al", "Al", "Al", "Al", "Ni", "Ni", "Ni", "Ni", "Ni", "Ni", "Ni", "Ni", "Ni", "Ni", "Al", "Al", "Al", "Al", "Al", "Al", "Al", "Al", "Al", "Al", "Ni", "Ni", "Ni", "Ni", "Ni", "Ni", "Ni", "Ni", "Ni", "Ni", "Al", "Al", "Al", "Al", "Al", "Al", "Al", "Al", "Al", "Al", "Ni", "Ni", "Ni", "Ni", "Ni", "Ni", "Ni", "Ni", "Ni", "Ni", "Al", "Al", "Al", "Al", "Al", "Al", "Al", "Al", "Al", "Al", "Ni", "Ni", "Ni", "Ni", "Ni", "Ni", "Ni", "Ni", "Ni", "Ni"], "positions_angstrom": [[-5.533, 6.413, 5.5], [-5.533, 15.132, 5.5], [-1.116, 6.413, 5.5], [-4.404, 10.772, 5.5], [0.013, 2.053, 5.5], [0.013, 10.772, 5.5], [-2.214, 11.353, 5.838], [-6.631, 11.353, 5.838], [-2.214, 2.634, 5.838], [-3.307, 15.713, 5.838], [1.11, 6.994, 5.838], [-3.307, 6.994, 5.838], [-1.119, 8.739, 6.148], [-5.537, 8.739, 6.148], [3.298, 8.739, 6.148], [-4.402, 13.098, 6.148], [0.016, 4.379, 6.148], [-4.402, 4.379, 6.148], [-2.165, 13.721, 5.744], [2.252, 5.002, 5.744], [-2.165, 5.002, 5.744], [-3.356, 9.361, 5.743], [-7.773, 9.361, 5.743], [1.062, 9.361, 5.743], [-3.326, 14.515, 7.663], [1.091, 5.796, 7.663], [-3.326, 5.796, 7.663], [-2.195, 10.156, 7.663], [-6.613, 10.156, 7.663], [2.222, 10.156, 7.663], [-4.392, 10.815, 7.854], [0.025, 2.096, 7.854], [0.025, 10.815, 7.854], [-5.547, 6.456, 7.854], [-5.547, 15.174, 7.854], [-1.129, 6.456, 7.854], [-7.73, 8.185, 8.246], [1.104, 8.185, 8.246], [-3.313, 8.185, 8.246], [-2.209, 12.545, 8.246], [-6.626, 12.545, 8.246], [-2.209, 3.826, 8.246], [-4.417, 13.21, 8.42], [-0.0, 4.491, 8.42], [-4.417, 4.491, 8.42], [-1.104, 8.85, 8.42], [-5.522, 8.85, 8.42], [3.313, 8.85, 8.42], [-1.11, 13.965, 9.835], [-5.531, 13.968, 9.817], [-1.114, 5.234, 9.783], [-4.407, 9.602, 9.81], [0.006, 0.877, 9.79], [-0.002, 9.608, 9.819], [-2.199, 10.284, 9.972], [-6.602, 10.282, 9.957], [2.206, 10.27, 9.96], [-3.32, 14.652, 9.951], [1.096, 5.923, 9.931], [-3.328, 5.923, 9.944], [-5.529, 7.647, 10.413], [3.274, 7.657, 10.422], [-1.138, 7.64, 10.4], [-4.408, 12.012, 10.397], [0.029, 3.271, 10.355], [0.002, 12.002, 10.42], [-2.193, 12.695, 10.603], [-6.611, 12.683, 10.596], [-2.207, 3.946, 10.555], [-7.733, 8.336, 10.548], [1.078, 8.33, 10.568], [-3.312, 8.33, 10.59], [-3.305, 13.423, 11.896], [1.128, 4.683, 11.897], [-3.292, 4.649, 11.902], [-2.217, 9.045, 12.061], [-6.604, 9.083, 12.088], [2.218, 9.055, 12.155], [-4.401, 9.753, 12.09], [0.02, 1.036, 12.052], [-0.025, 9.725, 12.125], [-1.087, 14.128, 12.187], [-5.534, 14.148, 12.118], [-1.099, 5.37, 12.028], [-3.318, 15.857, 12.419], [1.037, 7.099, 12.423], [-3.312, 7.062, 12.46], [-2.198, 11.46, 12.504], [-6.582, 11.431, 12.542], [-2.112, 2.666, 12.439], [-4.377, 12.153, 12.687], [0.054, 3.407, 12.61], [0.082, 12.026, 12.753], [-5.56, 7.774, 12.795], [3.246, 7.737, 12.846], [-1.162, 7.74, 12.834], [0.887, 10.621, 14.621], [-1.259, 6.065, 14.594], [-0.889, 12.911, 14.679], [-2.704, 8.586, 14.564], [-6.416, 6.717, 14.715], [-4.074, 11.083, 14.624], [-7.662, 9.269, 14.509], [-5.522, 13.496, 14.759], [-0.39, 2.983, 14.666], [1.958, 7.23, 14.797], [-1.352, 0.691, 14.355], [1.026, 4.818, 13.893], [-3.038, 4.544, 13.868], [-0.224, 8.334, 14.612], [-4.091, 6.457, 14.804], [-1.524, 10.617, 14.868], [-5.131, 8.836, 14.626], [-3.292, 13.55, 13.879], [-6.628, 11.399, 14.999], [-4.498, 15.769, 14.7], [-1.924, 2.356, 16.754], [0.278, 6.748, 16.735], [-3.237, 4.953, 16.542], [-1.002, 9.308, 16.742], [-4.578, 7.634, 16.745], [-2.385, 11.967, 16.705], [-5.869, 10.101, 16.729], [-3.683, 14.494, 16.656], [-7.307, 12.881, 16.682], [-5.04, 17.187, 16.642], [1.412, 8.936, 16.595], [-0.842, 4.554, 16.64], [0.047, 11.534, 16.727], [-2.122, 7.14, 16.645], [-5.655, 5.437, 16.744], [-3.433, 9.783, 16.66], [-7.053, 8.006, 16.657], [-4.835, 12.313, 16.733], [-8.341, 10.625, 16.721], [-6.06, 14.971, 16.77], [0.727, 10.2, 18.698], [-1.482, 5.84, 18.698], [-0.598, 12.815, 18.698], [-2.807, 8.456, 18.698], [-6.341, 6.712, 18.698], [-4.132, 11.072, 18.698], [-7.666, 9.328, 18.698], [-5.457, 13.687, 18.698], [-0.156, 3.225, 18.698], [2.052, 7.584, 18.698], [-1.261, 1.045, 18.698], [0.948, 5.404, 18.698], [-2.586, 3.661, 18.698], [-0.377, 8.02, 18.698], [-3.911, 6.276, 18.698], [-1.702, 10.636, 18.698], [-5.236, 8.892, 18.698], [-3.028, 13.251, 18.698], [-6.562, 11.508, 18.698], [-4.353, 15.867, 18.698], [-1.923, 2.353, 20.718], [0.285, 6.712, 20.718], [-3.248, 4.968, 20.718], [-1.04, 9.328, 20.718], [-4.574, 7.584, 20.718], [-2.365, 11.944, 20.718], [-5.899, 10.2, 20.718], [-3.69, 14.559, 20.718], [-7.224, 12.815, 20.718], [-5.016, 17.175, 20.718], [1.39, 8.892, 20.718], [-0.819, 4.532, 20.718], [0.064, 11.508, 20.718], [-2.144, 7.148, 20.718], [-5.678, 5.404, 20.718], [-3.469, 9.764, 20.718], [-7.003, 8.02, 20.718], [-4.795, 12.379, 20.718], [-8.329, 10.636, 20.718], [-6.12, 14.995, 20.718]]}, "structure_relaxed_by_DFT": {"cell_angstrom": [[4.417, 8.719, 0.0], [-8.835, 8.719, 0.0], [0.0, 0.0, 26.218]], "elements": ["B", "B", "B", "B", "B", "B", "W", "W", "W", "W", "W", "W", "W", "W", "W", "W", "W", "W", "B", "B", "B", "B", "B", "B", "B", "B", "B", "B", "B", "B", "W", "W", "W", "W", "W", "W", "W", "W", "W", "W", "W", "W", "B", "B", "B", "B", "B", "B", "B", "B", "B", "B", "B", "B", "W", "W", "W", "W", "W", "W", "W", "W", "W", "W", "W", "W", "B", "B", "B", "B", "B", "B", "B", "B", "B", "B", "B", "B", "W", "W", "W", "W", "W", "W", "W", "W", "W", "W", "W", "W", "B", "B", "B", "B", "B", "B", "Al", "Al", "Al", "Al", "Al", "Al", "Al", "Al", "Al", "Al", "Ni", "Ni", "Ni", "Ni", "Ni", "Ni", "Ni", "Ni", "Ni", "Ni", "Al", "Al", "Al", "Al", "Al", "Al", "Al", "Al", "Al", "Al", "Ni", "Ni", "Ni", "Ni", "Ni", "Ni", "Ni", "Ni", "Ni", "Ni", "Al", "Al", "Al", "Al", "Al", "Al", "Al", "Al", "Al", "Al", "Ni", "Ni", "Ni", "Ni", "Ni", "Ni", "Ni", "Ni", "Ni", "Ni", "Al", "Al", "Al", "Al", "Al", "Al", "Al", "Al", "Al", "Al", "Ni", "Ni", "Ni", "Ni", "Ni", "Ni", "Ni", "Ni", "Ni", "Ni"], "positions_angstrom": [[-5.533, 6.413, 5.5], [-5.533, 15.132, 5.5], [-1.116, 6.413, 5.5], [-4.404, 10.772, 5.5], [0.013, 2.053, 5.5], [0.013, 10.772, 5.5], [-2.214, 11.353, 5.838], [-6.631, 11.353, 5.838], [-2.214, 2.634, 5.838], [-3.307, 15.713, 5.838], [1.11, 6.994, 5.838], [-3.307, 6.994, 5.838], [-1.119, 8.739, 6.148], [-5.537, 8.739, 6.148], [3.298, 8.739, 6.148], [-4.402, 13.098, 6.148], [0.016, 4.379, 6.148], [-4.402, 4.379, 6.148], [-2.165, 13.721, 5.744], [2.252, 5.002, 5.744], [-2.165, 5.002, 5.744], [-3.356, 9.361, 5.743], [-7.773, 9.361, 5.743], [1.062, 9.361, 5.743], [-3.326, 14.515, 7.663], [1.091, 5.796, 7.663], [-3.326, 5.796, 7.663], [-2.195, 10.156, 7.663], [-6.613, 10.156, 7.663], [2.222, 10.156, 7.663], [-4.392, 10.815, 7.854], [0.025, 2.096, 7.854], [0.025, 10.815, 7.854], [-5.547, 6.456, 7.854], [-5.547, 15.174, 7.854], [-1.129, 6.456, 7.854], [-7.73, 8.185, 8.246], [1.104, 8.185, 8.246], [-3.313, 8.185, 8.246], [-2.209, 12.545, 8.246], [-6.626, 12.545, 8.246], [-2.209, 3.826, 8.246], [-4.417, 13.21, 8.42], [0.0, 4.491, 8.42], [-4.417, 4.491, 8.42], [-1.104, 8.85, 8.42], [-5.522, 8.85, 8.42], [3.313, 8.85, 8.42], [-1.102, 13.96, 9.819], [-5.518, 13.962, 9.802], [-1.1, 5.234, 9.776], [-4.412, 9.598, 9.794], [0.002, 0.879, 9.788], [0.001, 9.598, 9.798], [-2.205, 10.278, 9.952], [-6.615, 10.279, 9.947], [2.201, 10.266, 9.938], [-3.31, 14.645, 9.938], [1.107, 5.922, 9.928], [-3.314, 5.924, 9.936], [-5.521, 7.636, 10.417], [3.295, 7.643, 10.412], [-1.12, 7.627, 10.403], [-4.407, 12.0, 10.398], [0.019, 3.264, 10.363], [0.004, 11.986, 10.408], [-2.191, 12.679, 10.59], [-6.609, 12.669, 10.573], [-2.212, 3.941, 10.541], [-7.726, 8.329, 10.538], [1.101, 8.319, 10.548], [-3.304, 8.316, 10.566], [-3.296, 13.406, 11.918], [1.135, 4.673, 11.909], [-3.278, 4.642, 11.907], [-2.225, 9.031, 12.039], [-6.619, 9.064, 12.06], [2.216, 9.044, 12.14], [-4.416, 9.743, 12.068], [0.019, 1.021, 12.054], [-0.034, 9.712, 12.092], [-1.086, 14.095, 12.147], [-5.521, 14.127, 12.088], [-1.093, 5.36, 12.019], [-3.316, 15.832, 12.414], [1.044, 7.095, 12.407], [-3.324, 7.055, 12.451], [-2.193, 11.42, 12.491], [-6.587, 11.419, 12.532], [-2.118, 2.655, 12.424], [-4.38, 12.133, 12.704], [0.044, 3.39, 12.611], [0.078, 12.012, 12.757], [-5.56, 7.757, 12.803], [3.265, 7.735, 12.861], [-1.156, 7.727, 12.817], [0.864, 10.598, 14.591], [-1.304, 6.076, 14.575], [-0.866, 12.927, 14.662], [-2.69, 8.586, 14.549], [-6.4, 6.714, 14.692], [-4.095, 11.06, 14.616], [-7.674, 9.258, 14.518], [-5.522, 13.492, 14.713], [-0.414, 3.021, 14.647], [1.984, 7.244, 14.768], [-1.333, 0.727, 14.431], [1.024, 4.836, 13.9], [-3.037, 4.521, 13.879], [-0.211, 8.333, 14.57], [-4.058, 6.442, 14.804], [-1.55, 10.646, 14.848], [-5.126, 8.821, 14.585], [-3.26, 13.511, 13.918], [-6.637, 11.387, 14.959], [-4.473, 15.775, 14.681], [-1.936, 2.33, 16.7], [0.27, 6.734, 16.683], [-3.232, 4.928, 16.512], [-1.005, 9.297, 16.695], [-4.58, 7.641, 16.702], [-2.406, 11.982, 16.658], [-5.874, 10.091, 16.68], [-3.682, 14.473, 16.6], [-7.319, 12.876, 16.624], [-5.038, 17.169, 16.616], [1.404, 8.918, 16.554], [-0.846, 4.537, 16.615], [0.03, 11.522, 16.704], [-2.133, 7.135, 16.629], [-5.648, 5.439, 16.727], [-3.43, 9.783, 16.63], [-7.049, 7.992, 16.637], [-4.859, 12.314, 16.705], [-8.349, 10.622, 16.684], [-6.062, 14.953, 16.736], [0.715, 10.191, 18.651], [-1.494, 5.832, 18.651], [-0.61, 12.806, 18.651], [-2.819, 8.447, 18.651], [-6.353, 6.703, 18.651], [-4.144, 11.063, 18.651], [-7.678, 9.319, 18.651], [-5.469, 13.678, 18.651], [-0.168, 3.216, 18.651], [2.04, 7.575, 18.651], [-1.273, 1.036, 18.651], [0.936, 5.396, 18.651], [-2.598, 3.652, 18.651], [-0.389, 8.011, 18.651], [-3.923, 6.267, 18.651], [-1.714, 10.627, 18.651], [-5.248, 8.883, 18.651], [-3.04, 13.242, 18.651], [-6.574, 11.499, 18.651], [-4.365, 15.858, 18.651], [-1.935, 2.344, 20.671], [0.273, 6.703, 20.671], [-3.261, 4.96, 20.671], [-1.052, 9.319, 20.671], [-4.586, 7.575, 20.671], [-2.377, 11.935, 20.671], [-5.911, 10.191, 20.671], [-3.702, 14.55, 20.671], [-7.236, 12.806, 20.671], [-5.028, 17.166, 20.671], [1.378, 8.883, 20.671], [-0.831, 4.524, 20.671], [0.052, 11.499, 20.671], [-2.156, 7.139, 20.671], [-5.69, 5.396, 20.671], [-3.482, 9.755, 20.671], [-7.016, 8.011, 20.671], [-4.807, 12.371, 20.671], [-8.341, 10.627, 20.671], [-6.132, 14.986, 20.671]]}, "run_times": ["search of a film's placings with PET-MAD (176 atoms): 151 s on 16 vCPUs (AMD EPYC).", "r²SCAN+rVV10 relaxation of a slab, 5 runs (80 to 176 atoms): 49 to 849 s each on 16 vCPUs (AMD EPYC, Intel Xeon)."]}